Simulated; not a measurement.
{"formula": "BaZr0.5Nb0.5O3", "space_group": "Pm-3m", "property": "random alloy", "of": {"alloy": "BaZr1-xNbxO3", "x": 0.5}, "method": {"name": "r²SCAN on a special quasirandom cell of 80 atoms, at 0 K and without the entropy of mixing", "program": "The DFT code, and icet 4.0 for the arrangement", "known_error": "We have no test on such alloys, and in our tests on eight alloys of two metals, the mixing energy missed the measured or fitted one by 17 meV per atom on average, and by 48 in Cu–Au."}, "notes": ["Those differ slightly, which adds to the error of any difference between the runs, and can by itself fail a check.", "In our tests on metals, r²SCAN made strong magnets' moments 14% too large on average, and gave moments to many that have no magnetic order, which can also shift a mixing energy.", "Without a U, r²SCAN's gap in a compound with moments on an open d shell can be several times too narrow, or missing.", "The distances are means over each shared site's 6 nearest atoms.", "The formation energy is relative to bcc Ba, bcc Nb, ω-Zr (lower in r²SCAN than its usual form) and O₂ molecules.", "Our list of phases has no other structure of this formula, so none was compared."], "caution": "Some of these results are doubtful; see the notes after them.", "structure": {"cell": {"a": 4.154}, "sites": [["Ba", "1a", 0, 0, 0], [{"Zr": 0.5, "Nb": 0.5}, "1b", 0.5, 0.5, 0.5], ["O", "3c", 0, 0.5, 0.5]], "relaxed_in": "r²SCAN", "starting_structure": "one between the relaxed BaZrO3 and BaNbO3, both begun in the structure of BaZrO3, which is a measured one from the Crystallography Open Database"}, "values": {"mixing_energy_meV_per_atom": 15.5, "interaction_parameter_eV_per_shared_site": 0.31, "formation_energy_eV_per_atom": -3.34, "net_spin_moment_μB_per_atom": 0.04, "mean_sizes_of_spin_moments_in_atomic_spheres_μB": {"Nb": 0.17}, "density_g_per_cm3": 6.43, "volume_Å3_per_atom": 14.33, "volume_above_vegards_law_percent": 0.1, "mean_nearest_neighbour_distances_Å": {"Zr–O": 2.1, "Nb–O": 2.05}}, "ground_state": {"method": "r²SCAN", "program": "dft", "energy_above_hull_meV_per_atom": 16}, "notes_on_the_results": {"notes": ["The cell has no gap in r²SCAN, so HSE06 wasn't run.", "The mixing energy takes the end members on their usual meshes, and would be 16.3 meV per atom with them on the cell's own k-points. In our tests on small cells of metals, the k-points left errors of up to 4 meV per atom in the mixing energy.", "Neither end member was found to have moments, and the cell was started with parallel spins on Nb. Another cell, which was started without spin, gave a mixing energy of 15.9 meV per atom, at x = 0.5. No other start was tried, so a lower state may exist.", "The structure is the supercell's average, in BaZrO3's symmetry, and the atoms lie up to 0.06 Å from its sites. A learned potential took the relaxation's first steps, and DFT finished it."]}, "run_times": {"this_property": ["r²SCAN single point, 13 runs: from 3 s (5 atoms, 500 k-points) to 10 s (5 atoms, 128 k-points, spin-polarised) on 4 vCPUs, summing to 77 s.", "r²SCAN single point (80 atoms, 108 k-points): 4.4 min on 16 vCPUs (AMD EPYC).", "r²SCAN single point (80 atoms, 108 k-points, spin-polarised): 13 min on 32 vCPUs (AMD EPYC).", "r²SCAN relaxation, 2 runs (5 atoms, 4 steps): 3 s (128 k-points) and 5 s (9×9×9 k-mesh) on 4 vCPUs (AMD EPYC).", "r²SCAN relaxation (80 atoms, 60 k-points, 6 steps): 5.2 min on 16 vCPUs (AMD EPYC).", "r²SCAN single point with band energies, 3 runs (5 atoms): from 2 s (128 k-points, bands at 4 k-points) to 9 s (128 k-points, bands at 49 k-points) on 4 vCPUs, summing to 18 s.", "The learned potential PET-MAD, first guess at the structure, which DFT may not use (5 atoms): 10 s on 4 vCPUs (AMD EPYC).", "The learned potential PET-OMat, relaxations of the shaken end members, with the choice of their supercell (80 atoms): 22 s on 4 vCPUs (AMD EPYC).", "icet and the learned potential PET-OMat, search for a special quasirandom structure, and its relaxation to start DFT from (80 atoms): 17 s on 4 vCPUs (AMD EPYC).", "r²SCAN relaxation (80 atoms, 60 k-points, spin-polarised, 7 steps): 2.4 h on 16 vCPUs (AMD EPYC).", "Together these used 49 vCPU-hours.", "Its runs, timed or not, include those on its pure end members."]}}